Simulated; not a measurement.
{"formula": "MnTe", "space_group": "Fm-3m", "property": "relaxed structure and formation energy", "method": {"name": "r²SCAN+rVV10", "program": "our DFT code", "known_error": "On compounds with a large volume per atom in our tests, it missed measured formation enthalpies by 0.06 eV per atom and volumes by 1.7% on average. Its competing phases and elements may have used any of our builds. Put on one zero, their energies agreed within 0.13 meV per atom in nine of ten, but about one magnetic run in fifty ended in another state."}, "notes": ["A learned potential took the relaxation's first steps, and DFT finished it. No distortion of lower symmetry was looked for, except any that an order of spins or orbitals brings, so the crystal may be unstable against one.", "The values with spin–orbit coupling rest on a further run, with no atom moved and the spins started along c. All the others leave it out. In our tests on six compounds, our DFT code and VASP differed by 0.01 eV per atom on average in the coupling's effect on the formation energy.", "The hull is built from a list of measured and predicted phases of these elements, in the same method. Most of those were relaxed by a learned potential and then loosely by DFT, which in a few left the potential's cell as it was.", "In our tests the cohesive energies of 22 transition metals missed by 0.4 eV per atom on average, and a compound carries its elements' errors in proportion.", "The formation energy is relative to antiferromagnetic δ-Mn (lower in r²SCAN+rVV10 than its usual form) and trigonal Te.", "A real form can lie above another if it is made at high pressure or temperature. DFT can also misrank two forms, as r²SCAN puts rutile above anatase, and hcp Co above bcc.", "Its gap is called direct or indirect in the zone of the magnetic cell, which is twice as large as the crystal's primitive cell and folds its bands.", "Without a U, the gap in r²SCAN+rVV10 of a compound with moments on an open d shell can be several times too narrow.", "With spin–orbit coupling a gap in r²SCAN+rVV10 is usually too narrow, so it needn't be nearer the real one than the gap without.", "r²SCAN+rVV10 can choose the wrong magnetic order, or give one to a crystal that really has none."], "values": {"formation_energy_eV_per_atom": -0.511, "energy_above_hull_meV_per_atom": 57, "cohesive_energy_eV_per_atom": 3.49, "band_gap_eV": 0.56, "gap_is_direct": false, "least_direct_gap_eV": 1.44, "density_g_per_cm3": 6.24, "volume_Å3_per_atom": 24.31, "magnetic_order": "antiferromagnetic", "kind_of_order_is_decided_in_this_method": true, "net_moment_μB_per_formula_unit": 0.0, "formation_energy_with_spin_orbit_eV_per_atom": -0.501, "band_gap_with_spin_orbit_eV": 0.4, "dimensions_of_bonding": 3, "is_polar": false, "nearest_neighbours_Å": {"Mn–Te": 2.9}, "neighbours": {"Mn": "6 Te at 2.90 Å [MnTe₆ octahedron]", "Te": "6 Mn at 2.90 Å"}, "lowest_mixture_of_other_formulas": [{"formula": "Mn5Te4", "space_group": "I4/m", "share_of_atoms": 0.562, "formation_energy_eV_per_atom": -0.4, "structure_is_by_analogy": true}, {"formula": "Mn3Te4", "space_group": "C2/m", "share_of_atoms": 0.438, "formation_energy_eV_per_atom": -0.476, "structure_is_by_analogy": true}], "energy_above_that_mixture_meV_per_atom": -78}, "measured": ["Measured on MnTe (P63/mmc): band gap 1.3 eV (approximate).", "Measured on MnTe (P63/mmc): cohesive energy 585 kJ/mol (heats of formation).", "Measured on MnTe (P63/mmc): cohesive energy 585 kJ/mol, or 3.03 eV per atom (heats of formation).", "Measured on MnTe (hexagonal, P63/mmc): density 6 g/cm³ (298 K).", "Measured on MnTe (NiAs type, P63/mmc): formation enthalpy -111.3 kJ/mol.", "Measured on MnTe (P63/mmc): formation enthalpy -26.6 kcal/mol (298 K, calorimetry).", "Measured on MnTe (B8, P63/mmc): optical gap 1.3 eV.", "Measured on MnTe (NiAs type, P63/mmc): smallest direct gap 1.3 eV (approximate).", "Measured: volume 26.73 Å³/atom (diffraction)."], "structure": {"cell": {"a": 5.793}, "sites": [["Mn", "4a", 0, 0, 0], ["Te", "4b", 0.5, 0.5, 0.5]], "relaxed_in": "r²SCAN+rVV10", "before_relaxation": {"source": "a calculated one from the Materials Project", "space_group": "Fm-3m", "cell": {"a": 5.88}, "sites": [["Mn", "4a", 0, 0, 0], ["Te", "4b", 0.5, 0.5, 0.5]]}}, "notes_on_the_results": {"notes": ["Through its 6 Te, Mn shares edges with 12 Mn, and corners with 6 Mn (Mn–Te–Mn 180°).", "The crystal lies 57 meV per atom above another structure of this formula, one from our own calculations in space group P4/nmm. That structure has a formation energy of −0.568 eV per atom and 29.0 Å³ per atom, and is listed with 4 atoms in its primitive cell. On its own mesh of k-points, that structure's gap is 1.4 eV in r²SCAN+rVV10 (a full calculation may find another magnetic order, and a gap that differs by about 1 eV).", "Another structure of this formula, a measured one (COD 1537607) in space group P6_3/mmc, lies 45 meV per atom below the crystal.", "The relaxed crystal is itself among the listed phases, one from the Materials Project, and the Materials Project or the COD lists a sample in its space group.", "This formula's usual form at room temperature is the measured one in space group P6_3/mmc, though that isn't the lowest in this calculation."]}, "run_times": {"relaxation_and_ground_state": ["Our DFT code, r²SCAN+rVV10 single point, 6 runs (spin-polarised): from 4 s (2 atoms, 6×6×6 k-mesh) to 11 s (4 atoms, 864 k-points, light settings) on 4 vCPUs (AMD EPYC), summing to 48 s.", "Our DFT code, r²SCAN+rVV10 single point (8 atoms, 432 k-points, spin-polarised, light settings): 6 s on 16 vCPUs (AMD EPYC).", "Our DFT code, r²SCAN+rVV10 relaxation, 2 runs (spin-polarised): 9 s (2 atoms, 2,000 k-points, 6 steps) and 9 s (4 atoms, 196 k-points, 5 steps) on 4 vCPUs (AMD EPYC).", "Our DFT code, r²SCAN+rVV10 relaxation (2 atoms, 16×16×16 k-mesh, spin-polarised, 4 steps): 7 s on 16 vCPUs (AMD EPYC).", "Our DFT code, r²SCAN+rVV10 single point with band energies (4 atoms, 500 k-points, bands at 151 k-points, spin-polarised): 6 s on 16 vCPUs (AMD EPYC).", "Our DFT code, r²SCAN+rVV10 single point with band energies, 2 runs (4 atoms, spin-polarised): 6 s (108 k-points, bands at 10 k-points) and 9 s (500 k-points, bands at 28 k-points) on 4 vCPUs (AMD EPYC).", "Our DFT code, r²SCAN+rVV10+SOC single point with band energies (4 atoms, 108 k-points, bands at 10 k-points): 52 s on 4 vCPUs (AMD EPYC).", "Our DFT code, r²SCAN+rVV10+SOC single point with band energies (4 atoms, 108 k-points, with a search for the band edges over many further k-points): 30 s on 16 vCPUs (AMD EPYC).", "Together these used 22 vCPU-minutes."]}}